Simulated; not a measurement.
{"formula": "CaIr2Ga5", "space_group": "Immm", "property": "optical response and colour of a metal", "method": {"name": "r²SCAN", "program": "dft", "known_error": "In our tests on 21 metals, its reflectance near 633 nm missed the measured one by 4 percentage points in the median, but by 19 to 28 in copper, TiN and AuAl₂, and in an earlier test by 38 in VN."}, "notes": ["The spectrum is that of independent particles, without local fields or spin–orbit coupling. The free electrons' damping isn't calculated, but taken as 0.1 eV. The transitions between bands are smeared by 0.1 eV, and their lifetimes, which would smooth peaks and dips, are left out.", "A reflectance is a flat surface's at normal incidence, and the colour is that of its mirror reflection in daylight. They and ε are means over polarisations. The film is free-standing and has that mean ε, and the sunlight is AM1.5G. The sphere is far smaller than the wavelength, and a value for a range is a mean over photon energy.", "The lowest plasmon is taken as the first energy at which ε₁ rises through zero with an ε₂ under 2, or under 5 if that zero is sharp. The strongest peak of energy loss can lie far higher. Over 8 eV ε₁ often grazes zero, so the plasmon can be many eV wide, and another zero could have counted. Its energy hasn't been tested against measurement."], "values": {"unscreened_plasma_energy_of_free_electrons_eV": 4.58, "least_unscreened_plasma_energy_over_polarisations_eV": 3.98, "polarisation_of_plasmon_and_onset": "along a", "lowest_plasmon_eV": 14.81, "interband_onset_eV": null, "reflectance_percent": {"450 nm": 54, "550 nm": 53, "633 nm": 52, "650 nm": 53}, "permittivity_at_633_nm": {"ε1": -1.7, "ε2": 16}, "interband_ε2": {"0.5 eV": 48, "0.75 eV": 43, "1 eV": 40, "1.25 eV": 29, "1.5 eV": 23, "2 eV": 16, "3 eV": 11, "5 eV": 8.9}, "plasmonic_quality_−ε1/ε2_at_633_nm": 0.1, "colour_CIELAB": {"L*": 78, "a*": -2, "b*": -1, "C*": 2}, "sunlight_absorbed_by_an_opaque_piece_percent": 40, "daylight_through_a_10_nm_film_percent": 26, "width_of_hyperbolic_range_eV": 0.0, "absorption_of_a_small_sphere_in_water_um2_per_um3": {"400 to 700 nm": 17, "700 to 1350 nm": 5.7}, "mean_interband_ε2_from_800_to_2500_nm": 36}, "structure": {"cell": {"a": 3.851, "b": 7.311, "c": 10.182}, "sites": [["Ca", "2a", 0, 0, 0], ["Ir", "4j", 0.5, 0, 0.2641], ["Ga", "2d", 0.5, 0, 0.5], ["Ga", "8l", 0, 0.202, 0.3529]], "relaxed_in": "r²SCAN", "starting_structure": "a calculated one from the Alexandria database"}, "ground_state": {"method": "r²SCAN", "program": "dft", "energy_above_hull_meV_per_atom": 80, "magnetic_order": "none"}, "notes_on_the_results": {"notes": ["The free electrons' plasma energy is 4.58 eV (5.4 along a, 4.3 along b and 4.0 along c). The plasmon is given for light polarised along a, where the crystal conducts best. That polarisation's ε₁ first rises through zero at 3.35 eV, but with an ε₂ of 7.5 that is too damped to count as a plasmon. The lowest zero that is sharp, or has little loss, is the plasmon at 14.81 eV.", "Up to 8 eV, the mean ε₂ of the transitions between bands has a local peak of 10 at 4.5 eV. For light polarised along a, the ε₂ of the transitions between bands is already over 1 at 0.3 eV, the lowest energy that is looked at, so no onset is given. A clear window, in which it stays under 1 just above the plasmon, is looked for only where the plasmon lies under 5 eV.", "At 633 nm, by axis, ε is −2.3 + 16i along a, −6.8 + 19i along b and 4.2 + 14i along c. Depending on the polarisation, it reflects 53% along a, 61% along b and 43% along c, a contrast of 18 points.", "The absorption of a small sphere of it in water has no strong, clear peak between 0.5 and 5 eV, but rises to 58 μm² per μm³ by 5 eV. The sphere's plasmon needs ε₁ near −3.5 and a small ε₂.", "From 1.70 eV to 2.90 eV, ε₁ is negative for one polarisation and positive for another, and that is the widest of several such stretches. But to count as hyperbolic it has to be larger in size than ε₂ in both, and no such range is 0.05 eV wide. Within that stretch it comes nearest at 1.99 eV, where ε is −2.2 + 16i along a, −6.2 + 19i along b and 4.5 + 14i along c."]}, "run_times": {"this_property": ["r²SCAN single point with independent-particle optics (8 atoms, 432 k-points, 216-point k-mesh for the optics, 115 bands, k·p interpolation between the k-points): 2.2 min on 4 vCPUs (AMD EPYC)."]}}